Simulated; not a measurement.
{"film": "amorphous In–Ga–Zn oxide (In:Ga:Zn = 3:2:1)", "defect": "one Cl in place of an O", "series": "Cl atoms in place of O in amorphous In–Ga–Zn oxide (In:Ga:Zn = 3:2:1), from site to site", "method": "Plane-wave PAW DFT in our DFT code, at the one k-point (¼, ¼, ¼) and at the film's own fixed lattice. r²SCAN found the structures, with the middle of a smooth cutoff at 330 eV in the searches and then at 540 eV. HSE06, DD-PBE0 and HISS are single points at those structures, at 510 eV. DD-PBE0 has 1/ε∞ = 0.267 of exact exchange, by the film's calculated ε∞, and HISS is a double range-separated hybrid. An even number of electrons was relaxed without spin, and then tested for a lower magnetic state in r²SCAN, but not in the hybrids. \"HSE06, relaxed\" is no single point, but has each structure converged again in HSE06. At each charge DFT relaxed starting structures about the site. Where a first round of those gave a form of the wanted sort, with an even number of electrons, a learned potential proposed more. The lowest form of that sort was taken, which needn't be the lowest in the cell. Where hops were searched, it then settled, step by step, into any lower minimum that it reaches with its charge kept, either over less than 0.2 eV or, if that minimum is no hop away, by a way no higher than its lowest hop. The film wasn't annealed about it. At +1 it's the ion Cl⁻ at the chosen O's site, or within 2.5 Å of it. At −1, r²SCAN searched for a form that traps two further electrons on metals, of which one lies within 4.2 Å of that site or of the ion. Where there is none, or the level (+1/−1) lies over the conduction edge, it's a shallow donor as far as this search shows, and any such trap is at most metastable. Its starts had the ion at or beside its site, so that form and level are for an ion that has had no time to diffuse away. Parting into a neutral vacancy and a distant ion is often lower, and is estimated apart, where both were calculated. That adds the vacancy's formation energy to that of the added ion that is its cell's lowest in r²SCAN, with no interaction or barrier. Charge 0 wasn't searched, since all three traps of one electron that we tested gave it to the band in a larger cell. A formation energy has the Fermi level at the same method's conduction edge, counts Cl from ½Cl₂ and O from ½O₂ at rest, and has Kumagai and Oba's correction for a charge's images. A level (q/q′) is the Fermi level at which those charges' lowest forms tie. Unless they say otherwise, levels are counted from the same method's conduction edge in the perfect cell, with its atoms at rest, so a positive one is in the band. The valence edge is that cell's highest filled level, and a level under it means that the holes would rather be in the band. Two charges' forms may lie at different places, and what is calculated from both then includes the energy of that move. The edges are from a 2×2×2 mesh through Γ. Electrons that spread over more than a quarter of the atoms are the band's, and give no value. Atoms' charges and spins, lengths and harmonic wavenumbers are r²SCAN's, the last with all but the defect's own atoms held. A free energy adds the ideal gases, those atoms' modes and an O₂'s spin states, less the chosen O's three modes for each O of the film that those atoms include or replace, and no other change in the film's vibrations or edges. To see whether the glass itself had relaxed, each of r²SCAN's forms was undone and relaxed, which can miss a gain. A form one hop away wasn't, and may include one. It's the end of a hop that was recorded, and others may end lower. In, Ga and Zn count as bonded to O, F or N within 2.65, 2.35 and 2.5 Å, and to Cl within 0.35 more. Two anions are bonded within 2.1 Å, or 2.3 with Cl. A metal's count of O leaves out an added O₂. Its bond to O is broken or made if it passes that length by 0.15 Å on both sides. Coordinates are in Å from the middle of the defect's anions, or from the O that has most of a lone hole, as are a form's distances to the chosen site and to other forms. The film's change leaves out any atom that is added or taken out, with its bonds.", "film's_making": "The film is modelled by 8 cubic, periodic and stoichiometric cells of 174 atoms, with no surface and no hydrogen of their own. A learned potential cooled each from a melt, at 10 K/ps from 1,900 to 700 K, at no pressure. r²SCAN relaxed the cells to zero pressure, though a cube keeps a shear stress of about 1 GPa, and aged them: it put a vacancy (neutral, and +2) or a proton at each O, or a hydride beside each metal atom, relaxed, undid that and relaxed again, and kept any form that was over 0.04 eV lower with no O–O or metal–metal bond. A wider search can still find lower ones. A sputtered or ALD film isn't made so, and its structure may differ.", "known_errors": "At 30 sites of ten such defects in three compositions, r²SCAN's search was repeated with up to twice the starts and other random shakes. Of their 55 forms, 51 kept their energy within 0.05 eV. The other four differed by 0.3 to 0.5 eV (20 to 35% of r²SCAN's mean gap), two each way, so a search can miss a lower form. The two that fell were among the five traps beside F or Cl, so the level (+1/−1) may well be too high, there by 0.15 eV. In cells four times as large, relaxed again in r²SCAN at the lower cutoff and with no new search, 55 formation energies moved by 0.13 eV, and 39 levels by 0.12 (root mean squares; both about 9% of that gap). Those of charged added O, of two holes and of two trapped electrons moved by up to 0.5. At the same structures, 16 r²SCAN levels differed in VASP by 0.04 eV, and 47 formation energies by 0.08 (root mean squares; 3 and 6% of that gap). At 15 sites this defect's formation energy at +1 was higher there, by 0.13 eV (9%) on average, for a reason that we haven't traced. From each method's conduction edge, 27 two-electron levels of added O, and of N, F or Cl in an O's place, lay on average 0.60 eV higher in r²SCAN than in the RPA with G₀W₀'s edge, and 0.42 higher in HSE06 (20 and 14% of G₀W₀'s gap). DD-PBE0's and HISS's differed from the RPA's by 2 and 4% of it (root mean squares).", "lab_check": "No energy or level of this defect in an amorphous film was compared with a measurement, so those and their trends with composition are unchecked. In crystals, the enthalpies of making ZnCl₂, GaCl₃ and InCl₃ from their metals' oxides and Cl₂, with O₂ given off, were compared with measured ones, at 298 K and with r²SCAN's harmonic modes. HSE06's were 0.06 eV off for each Cl (a root mean square; 25% of these small enthalpies), within our bar of 0.2 eV, r²SCAN's 28%, DD-PBE0's 24% and HISS's 9%. HSE06's changes between metals were off by 12% of the measured changes, within our bar of 50%. None has dispersion, which would lower these open crystals, so errors may cancel there. HSE06's gap of amorphous InGaZnO₄ is 21% under measured ones, and DD-PBE0's and HISS's are 8 to 9% over.", "cell": {"atoms": "In36 Ga24 Zn12 O102", "side_Å": 13.08, "film's_density_g/cm³": 6.15}, "site": "cell 2, site 82 (In2Zn), an O that was chosen at random, apart from its cell's others", "that_O_in_the_perfect_film": {"its_metals_(and_how_many_O_each_has)": "Zn at 2.01 Å (5 O), In at 2.04 Å (5 O), In at 2.10 Å (5 O)", "Bader_charge_e": -1.25, "electron's_potential_energy_over_the_mean_at_O_eV": 0.44, "atoms_within_3.5_Å_of_it_xyz": "O 0.00 0.00 0.00; Zn 0.12 2.00 0.19; In -0.64 -0.95 -1.69; In -0.75 -1.31 1.47; Ga 2.49 -0.29 -1.18; O -0.66 -2.69 -0.27; O 2.40 1.34 -0.48; O 1.21 -0.40 -2.57; O -1.02 0.30 2.75; O -1.76 2.37 0.64; O 2.74 -1.89 -0.32; O -2.54 -0.14 -2.23; Ga -2.22 1.55 2.19"}, "cell's_gap_eV": {"r²SCAN": 1.1, "HSE06": 2.18, "DD-PBE0": 3.04, "HISS": 3.07, "HSE06, relaxed": 2.29}, "calculated_static_permittivity_in_the_correction": 14.0, "charges": [{"charge": "+1", "starting_structures": "26, of which 1 went to another place or bonding", "it_is": "a chloride ion", "its_anions": [{"atom": "Cl", "its_metals_(and_how_many_O_each_has)": "In at 2.51 Å (4 O), Zn at 2.58 Å (3 O), In at 2.64 Å (4 O)", "Bader_charge_e": -0.63}], "from_the_chosen_site_Å": 0.36, "film's_change": {"furthest_move": "Zn by 0.79 Å", "move_over_0.5_Å": "1 Zn and 1 In", "bonds_broken": "1 In–O", "bonds_made": "2 In–O and 1 Zn–O"}, "atoms_within_3.5_Å_xyz": "Cl 0.00 0.00 0.00; In -0.76 -1.32 -1.99; Zn -0.26 2.57 0.06; In -1.20 -1.90 1.38; O 2.46 1.16 -0.82; Ga 2.42 -0.50 -1.47; O -1.44 -0.16 2.50; O -0.79 -2.82 -0.45; O -2.05 2.18 0.46; O 1.06 -0.65 -2.77; O 1.41 2.87 1.03; Ga -2.45 1.26 1.98; O 2.63 -2.10 -0.57", "its_own_atoms'_wavenumbers_cm⁻¹": [270, 232, 133], "formation_energy_eV": {"r²SCAN": 0.71, "HSE06": 0.99, "DD-PBE0": 1.33, "HISS": 1.36, "HSE06, relaxed": 1.02}, "of_which_the_images'_correction_in_r²SCAN_eV": 0.1, "to_add_for_a_free_energy_eV": {"against": "1 bar of Cl₂ and 0.2 bar of O₂", "100 °C": -0.04}}, {"charge": "−1", "starting_structures": "44, of which 25 shared their charge with a band, or had no bond to hold it", "it_is": "a chloride ion, with two electrons trapped near it", "its_anions": [{"atom": "Cl", "its_metals_(and_how_many_O_each_has)": "Ga at 2.65 Å (5 O), In at 2.81 Å (5 O), In at 2.89 Å (4 O)", "Bader_charge_e": -0.72}], "trapped_electrons": {"of_the_highest_filled_level": "In with 3 O has 33% (and gains 0.90 e)"}, "from_the_chosen_site_Å": 2.97, "film's_change": {"furthest_move": "O by 1.23 Å", "move_over_0.5_Å": "6 O and 4 In", "bonds_broken": "4 In–O and 1 Zn–O", "bonds_made": "4 In–O and 1 Zn–O"}, "atoms_within_3.5_Å_xyz": "Cl 0.00 0.00 0.00; Ga 2.06 -1.33 -0.99; In 1.55 2.14 -0.95; In -2.44 -1.23 -0.94; Zn -2.31 -0.21 1.82; O 2.75 0.40 -1.01; O -2.92 0.48 0.12; O 0.72 -2.85 -0.67; O -1.99 -2.18 0.92; Ga -0.37 -3.09 0.86; Zn 3.18 0.45 0.99; O -1.17 0.51 3.12; O -0.27 3.29 -0.79; O 0.55 1.80 -2.86; O 1.34 -1.33 -2.86; O 3.00 -1.61 0.71; O 2.41 2.35 0.96", "its_own_atoms'_wavenumbers_cm⁻¹": [221, 166, 89], "trapped_electrons'_Kohn–Sham_level_from_the_conduction_edge_eV": {"r²SCAN": -0.11, "HSE06": -0.57, "DD-PBE0": -1.32, "HISS": -0.98, "HSE06, relaxed": -0.81}, "formation_energy_eV": {"r²SCAN": 2.3, "HSE06": 2.33, "DD-PBE0": 2.0, "HISS": 2.41, "HSE06, relaxed": 2.27}, "of_which_the_images'_correction_in_r²SCAN_eV": 0.06, "to_add_for_a_free_energy_eV": {"against": "1 bar of Cl₂ and 0.2 bar of O₂"}}], "between_the_charges'_forms_in_r²SCAN_Å": {"+1 and −1": 2.7}, "levels_from_the_conduction_edge_eV": {"(+1/−1)": {"r²SCAN": 0.8, "HSE06": 0.67, "DD-PBE0": 0.34, "HISS": 0.53, "HSE06, relaxed": 0.63}}, "stablest_of_these_charges_at_the_conduction_edge,_before_any_hop": {"r²SCAN": "+1", "HSE06": "+1", "DD-PBE0": "+1", "HISS": "+1", "HSE06, relaxed": "+1"}, "those_methods_agree_on_it": true, "formation_energy_of_this_site's_bare_vacancy,_before_any_settling_elsewhere,_by_charge_eV": {"+2": {"r²SCAN": 2.37, "HSE06": 2.5, "DD-PBE0": 3.25, "HISS": 3.44, "HSE06, relaxed": 2.57}, "0": {"r²SCAN": 2.8, "HSE06": 2.6, "DD-PBE0": 2.64, "HISS": 2.99, "HSE06, relaxed": 2.59}}, "energy_of_filling_it_from_½Cl₂,_with_electrons_at_the_conduction_edge_eV": {"from charge 0 to +1": {"r²SCAN": -2.09, "HSE06": -1.62, "DD-PBE0": -1.31, "HISS": -1.63, "HSE06, relaxed": -1.57}, "from charge +2 to +1": {"r²SCAN": -1.66, "HSE06": -1.52, "DD-PBE0": -1.93, "HISS": -2.08, "HSE06, relaxed": -1.55}}, "if_it_parts_into_that_vacancy_and_a_distant_ion": {"added_ions_compared_in_this_cell": 1, "formation_energy_of_the_lowest_at_−1_eV": {"r²SCAN": -0.79, "HSE06": -0.61, "DD-PBE0": -1.01, "HISS": -1.14, "HSE06, relaxed": -0.65}, "its_sum_with_the_neutral_vacancy's_eV": {"r²SCAN": 2.01, "HSE06": 1.99, "DD-PBE0": 1.63, "HISS": 1.84, "HSE06, relaxed": 1.94}, "that_sum_over_the_searched_form_at_−1_eV": {"r²SCAN": -0.29, "HSE06": -0.34, "DD-PBE0": -0.38, "HISS": -0.57, "HSE06, relaxed": -0.33}, "level_(+1/−1)_with_that_sum,_from_the_conduction_edge_eV": {"r²SCAN": 0.65, "HSE06": 0.5, "DD-PBE0": 0.15, "HISS": 0.24, "HSE06, relaxed": 0.46}}, "repeats": [{"method": "r²SCAN in VASP 6.6.1, with its usual PAW potentials (In_d, Ga_d, Zn, O and Cl), at 600 eV and at the same k-point and structures. Where a filled level lies within 0.5 eV of the conduction edge, the lower of a singlet and a triplet is taken. A charged cell's PBEsol start warns of BRMIX, as it begins from neutral atoms. The gases, the alignment, the gap and the edge are VASP's own, the last two from a run at Γ alone.", "cell's_gap_eV": 1.07, "formation_energy_by_charge_eV": {"+1": 0.85, "−1": 2.33}, "level_(+1/−1)_from_the_conduction_edge_eV": 0.74}], "notes": ["At charge −1 the ion lies 3.0 Å from its site, so that form may be better seen as an added ion near a neutral vacancy.", "At charge −1, in r²SCAN, the highest filled level lies over the conduction edge or within 0.3 eV of it, so in a larger cell the band may take its electrons.", "In r²SCAN, HSE06, DD-PBE0, HISS and relaxed HSE06 it's a shallow donor here, unless the ion can leave its site behind, and this form at −1 is at most metastable."], "note_on_the_runs": "A run of rough relaxations has up to four, with the time of all and the steps of the longest.", "run_times": ["rough r²SCAN relaxations of a search, in our DFT code, 29 runs (174 atoms): 152 to 1,782 s each on 4 vCPUs (AMD EPYC, Intel Xeon).", "relaxations with a learned potential, and not DFT (174 atoms): 7 s on one shared H100.", "r²SCAN relaxation and single point, in our DFT code, 3 runs (174 atoms): 163 to 269 s each on 8 vCPUs (AMD EPYC).", "single points in HSE06, DD-PBE0, HISS, with the search for lower states, in our DFT code, 2 runs (174 atoms): 47 to 69 s each on one H100.", "HSE06 relaxation and single point, in our DFT code, 2 runs (174 atoms): 23 to 29 s each on one H100.", "r²SCAN force constants by finite differences, in our DFT code, 3 runs (174 atoms): 191 to 261 s each on 8 vCPUs (AMD EPYC).", "the molecule Cl₂ in each method, with its modes, in our DFT code (2 atoms): 168 s on 8 vCPUs (AMD EPYC).", "the molecule O₂ in each method, in our DFT code (2 atoms): 291 s on 8 vCPUs (AMD EPYC).", "rough r²SCAN relaxations of a search, in our DFT code (174 atoms): 60 s on 8 vCPUs (AMD EPYC).", "single points in HSE06, DD-PBE0, HISS, with the search for lower states, in our DFT code (174 atoms): 42 s on one H200.", "HSE06 relaxation and single point, in our DFT code (174 atoms): 20 s on one H200.", "single points in r²SCAN, HSE06, DD-PBE0, HISS, with the search for lower states, in our DFT code (174 atoms): 122 s on one H200.", "single points in HSE06, with the search for lower states, in our DFT code (174 atoms): 36 s on one H200."]}